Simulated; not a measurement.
{"formula": "GaTaO4", "space_group": "C2/m", "property": "lattice thermal conductivity", "of": {"temperature_K": 600}, "method": {"name": "the phonons' Boltzmann equation with three-phonon, four-phonon and isotope scattering, and wave-like tunnelling between branches, on forces from r²SCAN", "program": "The DFT code, phono3py 4.13 and FourPhonon 1.3, with our own scripts for the force constants", "known_error": "In our test of r²SCAN near 300 K on 7 crystals with such strongly damped phonons, it was typically a factor of 1.4 from the measured value, and mostly too low."}, "notes": ["The crystal is taken as perfectly ordered, and any mixing of its elements on one kind of site, as in a solid solution, would usually lower the conductivity, and greatly if their masses differ widely.", "The conductivity is a mean over directions, for the perfect lattice as it is at 0 K, whether or not that survives to this temperature.", "The force constants were fitted to the forces in 118 randomly displaced supercells, with Born charges found by perturbation theory with r²SCAN.", "The strongest bonds set the cubic forces' share, which says little of a loosely held atom.", "The carriers' medians are weighted by the heat that each mode carries, and that of the free path needn't be the product of the other two. These medians follow whichever modes still carry the heat, so more scattering can raise them.", "Branches are counted from the lowest at each wavevector.", "The phonons' mesh has 910 wavevectors, and a listed mode's share of the heat is that of all its equivalent wavevectors together. The modes nearest Γ also stand for the longer waves that the mesh misses, so their shares, and those of the lowest frequencies, depend on the mesh. The four-phonon rates are sampled at random, so the lifetime and share of a mode that is scattered mostly that way can be far off.", "Tunnelling between branches is in the conductivity, and is left out of the shares of the heat and of the medians.", "Wavevectors q are in the reciprocal axes of the conventional cell.", "The values leave out spin–orbit coupling.", "The remaining notes are on the crystal's structure and ground state.", "In a wide-gap oxide of Ti, V, Nb, Ta, Mo or W, the gap in r²SCAN is typically 0 to 15% below the measured edge of absorption, by our tests."], "caution": "Some of these results are doubtful; see the notes after them.", "structure": {"cell": {"a": 12.487, "b": 3.753, "c": 6.683, "beta": 106.94}, "sites": [["Ga", "4i", 0.0938, 0, 0.1951], ["Ta", "4i", 0.1911, 0, 0.769], ["O", "4i", 0.0647, 0, 0.8818], ["O", "4i", 0.1259, 0, 0.4925], ["O", "4i", 0.2722, 0, 0.1543], ["O", "4i", 0.3556, 0, 0.7932]], "relaxed_in": "r²SCAN", "starting_structure": "a calculated one from the Alexandria database"}, "values": {"conductivity_W_per_m_K": 3.7, "conductivity_by_axis_W_per_m_K": {"a": 3.1, "b": 4.2, "c": 3.6}, "isotopically_pure_conductivity_W_per_m_K": 3.7, "conductivity_in_100_nm_grains_W_per_m_K": 2.8, "conductivity_by_axis_within_one_100_nm_grain_W_per_m_K": {"a": 2.2, "b": 3.4, "c": 2.7}, "frequency_below_which_heat_is_carried_in_100_nm_grains_cm-1": {"50%": 75, "90%": 358}, "percent_of_heat_by_the_lowest_three_branches_in_100_nm_grains": 63, "lattice_thermal_diffusivity_mm2_per_s": 1.2, "isochoric_heat_capacity_MJ_per_m3_K": 3.03, "heat_carriers": {"median_free_path_nm": 20, "median_speed_km_per_s": 2.7, "median_lifetime_ps": 5.5, "percent_of_heat_capacity_that_carries_half_the_heat": 0.65}, "frequency_below_which_heat_is_carried_cm-1": {"50%": 58, "90%": 265}, "percent_of_heat_by_frequency_cm-1": {"0 to 100": 72, "100 to 200": 14, "200 to 300": 5, "300 to 400": 2, "400 to 500": 1, "500 to 600": 1, "over 600": 4}, "percent_of_heat_by_branch": {"1": 33, "2": 23, "3": 18, "4": 2, "5": 3, "6": 2, "7 to 36": 20}, "modes_that_carry_the_most_heat": [{"branch": 1, "at": "q = (1/5, 0, 0)", "equivalent_wavevectors": 2, "frequency_cm-1": 14, "speed_km_per_s": 2.5, "lifetime_ps": 240, "percent_of_heat": 4.1}, {"branch": 2, "at": "q = (0, 0, 1/7)", "equivalent_wavevectors": 2, "frequency_cm-1": 21, "speed_km_per_s": 2.8, "lifetime_ps": 88, "percent_of_heat": 2.7}, {"branch": 1, "at": "q = (0, 0, 1/7)", "equivalent_wavevectors": 2, "frequency_cm-1": 20, "speed_km_per_s": 2.7, "lifetime_ps": 95, "percent_of_heat": 2.7}, {"branch": 1, "at": "q = (1/5, 0, −1/7)", "equivalent_wavevectors": 2, "frequency_cm-1": 24, "speed_km_per_s": 3.0, "lifetime_ps": 71, "percent_of_heat": 2.3}, {"branch": 3, "at": "q = (1/5, 0, 0)", "equivalent_wavevectors": 2, "frequency_cm-1": 34, "speed_km_per_s": 6.0, "lifetime_ps": 22, "percent_of_heat": 2.3}, {"branch": 2, "at": "q = (0, 1/13, 0)", "equivalent_wavevectors": 2, "frequency_cm-1": 21, "speed_km_per_s": 3.1, "lifetime_ps": 62, "percent_of_heat": 2.2}, {"branch": 1, "at": "q = (0, 1/13, 0)", "equivalent_wavevectors": 2, "frequency_cm-1": 17, "speed_km_per_s": 2.6, "lifetime_ps": 81, "percent_of_heat": 2.1}, {"branch": 3, "at": "q = (1/5, 1/13, 0)", "equivalent_wavevectors": 4, "frequency_cm-1": 52, "speed_km_per_s": 5.7, "lifetime_ps": 10, "percent_of_heat": 2.0}], "heat_capacity_weighted_anharmonic_linewidth_percent_of_frequency": 4.9, "cubic_forces_at_classical_thermal_displacements_percent_of_harmonic": 19, "four_phonon_percent_of_heat_carrying_phonons_scattering": 16, "tunnelling_percent_of_conductivity": 16}, "ground_state": {"method": "r²SCAN", "program": "dft", "energy_above_hull_meV_per_atom": 58, "magnetic_order": "none"}, "notes_on_the_results": {"notes": ["The conductivity would be 18% higher without four-phonon scattering, and unchanged in the relaxation-time approximation.", "Our own correction for the longest sound waves, which phono3py's mesh samples poorly, gives 12% of the conductivity.", "The grains' walls are taken to scatter every phonon. The conductivity in grains includes 0.58 W/(m K) of tunnelling, which was calculated again with the walls' scattering added to the modes' widths. The values by axis within one grain include tunnelling.", "Tunnelling isn't calculated again for the mean values without four-phonon scattering and with one isotope of each element, but is held at 0.58 W/(m K).", "By the fitted force constants, the lowest optical mode at Γ is 100 cm⁻¹, with 60% of its kinetic energy on Ta and 30% on Ga; and the lowest mode of the waves that double the cell, at the zone-boundary point q = (1, 0, 0), is 45 cm⁻¹, moving the atoms mostly along b, with 67% of its kinetic energy on Ta, 17% on Ga and 17% on O. A mode can be low because its atoms are heavy, so these shares needn't show which atom is held most loosely.", "At 600 K its phonons are strongly damped. Heat then also shifts their frequencies, which is left out, and can change the value by a third or more.", "A separate calculation of its harmonic spectrum, by frozen waves, found no imaginary mode at its own wavevectors.", "The remaining notes are on the crystal's structure and ground state.", "The crystal lies 58 meV per atom above another structure of this formula, one built by analogy with a form of InTaO₄, in space group P2/c."]}, "run_times": {"this_property": ["Drawing of randomly displaced supercells: 2 s on 4 vCPUs (AMD EPYC).", "r²SCAN single point, 92 runs: from 12 s (48 atoms, 4 k-points) to 24 s (48 atoms, 2×2×2 k-mesh) on 4 vCPUs (AMD EPYC), summing to 26 min.", "r²SCAN single point, 30 runs (60 atoms): from 7 s (2×2×2 k-mesh) to 17 s (12 k-points) on 16 vCPUs (AMD EPYC), summing to 4.8 min.", "r²SCAN DFPT permittivity and Born charges with their ground state (12 atoms, 72 k-points, further k-points of its own for the field's response): 10 s on 16 vCPUs (AMD EPYC).", "phono3py and FourPhonon, phonon Boltzmann transport with three-phonon scattering and randomly sampled four-phonon processes, after a fit of force constants to given forces (12 atoms, 910 three-phonon q-points): 11 min on 16 vCPUs (AMD EPYC).", "Together these used 6.0 vCPU-hours."]}}